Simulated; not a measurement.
{"step": "CNH* → CN* + H*", "face": "θ-CuAl₂(101)", "about": "Part of a network of reactions for the thermal atomic layer deposition of CuAl2 on itself. The slab was cut from the crystal at rev-vdW-DF2's lattice (a = 6.044, c = 4.870 Å), and is 6.3 Å thick, with its lowest 42% of atoms held and Al and Cu outermost. In rev-vdW-DF2 its surface energy is 20% above that of the lowest face that was tried, (001), at chemical potentials midway between those of the film's equilibria with its two neighbouring solids. In rev-vdW-DF2's tests of this slab with Cl, CO and an adatom, a finer k-mesh than the energies' moved an energy of adsorption by up to 0.03 eV (2.5%), a wider cell (where the site was the same) by 0.01 eV (1.1%), and more held layers by 0.11 eV (10.4%), where the percentages are of those energies' mean size. By rev-vdW-DF2's static energies this ending would take up more Al even at the film's Al-poor limit, so a lone fragment here binds to a face that would probably be partly covered. The film is taken to be this form of the crystal, though it may grow in another, or be amorphous.", "method": "Plane-wave PAW DFT in our DFT code. rev-vdW-DF2 made the structures and vibrations, from starts that learned potentials proposed, and r²SCAN+rVV10, optB88-vdW and RPBE are single points on those structures. optB88-vdW is close kin to rev-vdW-DF2, so their agreement shows little, and RPBE has no dispersion, so it binds large fragments too weakly. A star marks what is adsorbed. Each fragment is alone in its cell on a clean face, where a film that grows is crowded and rough. Energies are electronic, with no zero-point energy unless they say so. The slab is Al48Cu24, with its lowest 30 atoms held, in a cell of 1.41 nm² by 22.5 Å, with a dipole correction. Its k-mesh is 2×2 shifted for structures and 3×3 shifted for energies, which are extrapolated from a Gaussian smearing of 0.2 eV. Each energy had a search for lower electronic states. rev-vdW-DF2's also tested for a magnet, and the other methods have spin only where it found one. Wavenumbers are with the slab held still, so by the reduced mass the stretch of a bond to one of its atoms is too low, by up to about half where that atom is much the lighter. Reactants and products are each at their lowest found, and apart, from runs that aren't among those timed here. Atoms count as bonded within 1.22 times the sum of their covalent radii plus 0.1 Å, and hollows of different stacking aren't told apart.", "search": "The learned potential PET-MAD began 18 scans and 40 guesses with the bonds half made, and refined the lowest, which it also tried at 24 other places. Another learned potential climbed from 32 copies of the lowest tops. DFT tried 3 of the lowest paths, and a lower one may exist. Moves between sites and conformers are taken to be faster than the step. One calculator jumped between all these structures, which is the likely cause of any warning on its trajectory's energy.", "known_errors": ["Against 15 barriers of small molecules on Ru, Rh, Ir and NiAl, derived from measurements (three are those of functionals that match molecular beams, one of them RPBE), the mean absolute error was 0.41 eV (46% of the mean size) in rev-vdW-DF2, 0.50 (55%) in r²SCAN+rVV10, 0.35 (39%) in optB88-vdW and 0.16 (18%) in RPBE. On average rev-vdW-DF2 put the 7 from the gas 0.56 eV (77%) too low, the 5 splittings on the surface 0.29 eV (31%) too low and the 3 recombinations 0.28 eV (22%) too high. In rev-vdW-DF2, 29 differences between them of over 0.2 eV (0.87 on average) were 58% off, and 86% had the right sign. So rev-vdW-DF2 missed our pass mark (0.2 eV and 25%, with differences under 50% off and 85% right in sign). RPBE met it. Trends between faces are barely tested. No measured case had a halogen, a precursor or a large ligand, or was on Mo or a silicide.", "A random 162 steps were searched again on PET-MAD alone, about three times as hard and from another seed. In rev-vdW-DF2 its top was over 0.1 eV lower (about 14% of a typical barrier) in 24, and that much higher in 11. Only 10 of the lower ones were converged saddles that lead to the products, and those were at most 0.5 eV lower.", "As a test of the program alone, VASP made r²SCAN+rVV10 single points on the same structures for 1099 steps of smaller fragments without spin. Its barriers differed from our DFT code's by a mean 0.004 eV (0.6% of their mean size), and by at most 0.03."], "outcome": "The top is a saddle that was converged on DFT's forces, with a negative curvature along its mode. DFT relaxations from its two sides gave the structures before and after it. Those could stop at 0.05 eV/Å, so either may be a shelf and no true minimum.", "top_above_the_reactants_eV": {"rev-vdW-DF2": 1.22, "r²SCAN+rVV10": 1.14, "optB88-vdW": 1.23, "RPBE": 0.92, "range": "0.31 eV, 27% of their mean size (0.09 eV without RPBE)"}, "reaction_energy_eV": {"rev-vdW-DF2": -0.01, "r²SCAN+rVV10": -0.31, "optB88-vdW": -0.03, "RPBE": -0.3, "range": "0.30 eV, 185% of their mean size (0.30 eV without RPBE)", "signs": "too near zero to tell"}, "rates": {"about": "By transition-state theory, at kT/h over the highest in free energy of the top and the two sides, with no tunnelling, diffusion or count of equivalent paths. Where two fragments meet, a constant is per site, and is to be multiplied by both coverages. The adsorbate's atoms vibrate harmonically on a rigid slab, with imaginary modes and those under 50 cm⁻¹ raised to that, which understates the entropy of what is loosely bound.", "°C": [200, 300, 400], "forward": {"rev-vdW-DF2_zero_point_change_to_the_top_eV": -0.22, "rev-vdW-DF2_prefactor_over_the_top_at_300_°C_per_s": "1.1e+14", "log10_rate_constant_per_s": {"rev-vdW-DF2": [3.2, 5.2, 6.7], "r²SCAN+rVV10": [4.1, 5.9, 7.3], "optB88-vdW": [3.1, 5.2, 6.6], "RPBE": [6.4, 7.8, 8.9], "range": [3.3, 2.6, 2.3], "range_without_RPBE": [1.0, 0.7, 0.7]}}, "backward": {"rev-vdW-DF2_zero_point_change_to_the_top_eV": -0.09, "rev-vdW-DF2_prefactor_over_the_top_at_300_°C_per_s": "1.7e+13", "log10_rate_constant_per_s": {"rev-vdW-DF2": [1.0, 3.2, 4.8], "r²SCAN+rVV10": [-1.3, 1.3, 3.1], "optB88-vdW": [0.7, 2.9, 4.5], "RPBE": [1.1, 3.3, 4.8], "range": [2.4, 2.0, 1.7], "range_without_RPBE": [2.3, 1.9, 1.7]}}}, "in_rev-vdW-DF2": {"apart": {"CNH*": "C to 3 Al; N to 1 Al and 1 Cu", "CN*": "C to 1 Al and 1 Cu; N to 1 Al", "H*": "H to 1 Al and 1 Cu"}, "along_the_path": {"before": {"eV_against_the_top_on_the_structures_mesh": -0.14, "parting_N2–H3_Å": 1.05, "bonded": "C to 1 Al"}, "top": {"eV_against_the_top_on_the_structures_mesh": 0.0, "parting_N2–H3_Å": 1.34, "bonded": "C to 1 Al"}, "after": {"eV_against_the_top_on_the_structures_mesh": -1.06, "parting_N2–H3_Å": 5.17, "bonded": "C to 1 Al and 1 Cu; H to 1 Al and 1 Cu"}}, "at_the_top": {"bonds_to_the_slab_Å": {"C1–Al(s)": [2.01]}, "own_bonds_Å": {"C1–N2": 1.19, "N2–H3": 1.34}, "bader_charge_e": -0.76, "bader_charges_e": {"C1": 0.34, "N2": -1.21, "H3": 0.11}, "work_function_eV": {"clean": 4.6, "with_it": 4.74}, "largest_move_of_a_slab_atom_Å": 0.12, "wavenumbers_cm-1": "1097i 90 179 277 304 364 496 842 1973", "structure_Å": "C1 0.00 0.00 1.46; N2 0.95 0.57 1.89; H3 1.85 1.19 1.12; Al(s) -1.21 -0.54 -0.05"}}, "run_times": ["a search for a fragment's poses with the learned potential PET-MAD (75 atoms): 297 s on 16 vCPUs (Intel Xeon).", "a search for a step's saddles with the learned potential PET-MAD (75 atoms): 747 s on 16 vCPUs (Intel Xeon).", "rev-vdW-DF2 search for a saddle and its ends in our DFT code, with the learned potential PET-MAD choosing the steps (75 atoms): 1,358 s on 16 vCPUs (Intel Xeon).", "rev-vdW-DF2 relaxation of a slab in our DFT code (72 atoms): 53 s on 16 vCPUs (Intel Xeon).", "rev-vdW-DF2 single point on a slab in our DFT code, with a search for lower electronic states, 3 runs (72 to 75 atoms): 18 to 661 s each on 16 vCPUs (AMD EPYC, Intel Xeon).", "r²SCAN+rVV10 single point on a slab in our DFT code, with a search for lower electronic states, 2 runs (72 to 75 atoms): 114 to 152 s each on 16 vCPUs (AMD EPYC, Intel Xeon).", "optB88-vdW single point on a slab in our DFT code, with a search for lower electronic states, 2 runs (72 to 75 atoms): 28 to 84 s each on 16 vCPUs (AMD EPYC, Intel Xeon).", "RPBE single point on a slab in our DFT code, with a search for lower electronic states, 2 runs (72 to 75 atoms): 21 to 29 s each on 16 vCPUs (AMD EPYC).", "searches for saddles and their ends with a learned potential, and not DFT (75 atoms): 20 s on one shared H100.", "rev-vdW-DF2 force constants of an adsorbate by finite differences in our DFT code (75 atoms): 828 s on 16 vCPUs (Intel Xeon)."]}